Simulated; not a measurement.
{"formula": "La6CuSb2", "space_group": "P-62m", "property": "Bader charges", "method": {"name": "r²SCAN+rVV10, with Bader's analysis of the density", "program": "our DFT code", "known_error": "In our tests on over 100 crystals, our DFT code's and VASP's mean charges of an element differed by 0.01 e in the median, and by about 0.3 e at most, in perchlorates, where our DFT code's match a calculation with all the electrons."}, "notes": ["Sites are numbered by element in the order of the structure's list, and are given only where an element's atoms differ by 0.05 e or more.", "A Bader charge is not an oxidation state: in a salt it's usually smaller, and in an alloy it also counts how the atoms share the space.", "Our own script averages the atoms' charges, and gives any maximum of the density on a bond between two like atoms of a non-metal or metalloid to those atoms.", "The values leave out spin–orbit coupling.", "The remaining notes are on the crystal's structure and ground state.", "r²SCAN+rVV10 can give a metal moments that are too large, or that the real one lacks, and can choose the wrong order."], "caution": "Some of these results are doubtful; see the notes after them.", "structure": {"cell": {"a": 8.646, "c": 4.381}, "sites": [["La", "3f", 0.422, 0, 0], ["La", "3g", 0.7658, 0, 0.5], ["Cu", "1a", 0, 0, 0], ["Sb", "2d", "1/3", "2/3", 0.5]], "relaxed_in": "r²SCAN+rVV10", "starting_structure": "a calculated one from the Alexandria database"}, "values": {"mean_charges_e": null}, "ground_state": {"method": "r²SCAN+rVV10", "program": "our DFT code", "energy_above_hull_meV_per_atom": 37, "magnetic_order": "ferromagnetic", "kind_of_order_is_decided_in_this_method": false}, "notes_on_the_results": {"notes": ["A run for this analysis departs from the ground state's: a moment differs by 0.64 μB. So one of the two isn't converged, or they are in different states. For that reason its figures, which follow, don't count as the crystal's values.", "Bader charges, in e, as each element's mean: La +0.88, Cu −1.68 and Sb −1.82.", "Where an element's atoms differ, their charges by site are: La1 +1.01 and La2 +0.74 to +0.81.", "The atoms' regions have mean volumes, in Å³, of: La 29.0, Cu 28.0 and Sb 40.7.", "The remaining notes are on the crystal's structure and ground state.", "The magnetic order is undecided, since the lowest states are too close to rank with confidence.", "In its magnetic order, a distortion strains the crystal by up to 0.7% and shifts atoms by up to 0.04 Å, which is averaged out in the structure that is given."]}, "run_times": {"this_property": ["Our DFT code, r²SCAN+rVV10 single point with Bader charges (9 atoms, 360 k-points, spin-polarised): 6.5 min on 16 vCPUs (AMD EPYC)."]}}